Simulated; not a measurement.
{"formula": "MnRu3", "space_group": "Pmmn", "property": "electric field gradients and quadrupole couplings", "method": {"name": "r²SCAN", "program": "dft", "known_error": "In our tests on 74 crystals, none a known magnet or with a U, 83 quadrupole couplings lay typically 10% from the measured ones, but small ones can be far off, and in four salts with nearly degenerate d orbitals Fe's Mössbauer splittings were mostly 1.6 to 3 times too large."}, "notes": ["The gradients are for atoms at rest. Vzz is the tensor's principal value of largest size. A coupling is the size of eQVzz/h, for the isotope's tabulated quadrupole moment Q (Stone, IAEA, INDC(NDS)-0833, 2021). A site's number counts its element's sites in the structure's order.", "The gradients are those of the magnetic state, whose order, uneven filling of the orbitals or slight distortion can give a site a gradient or an asymmetry that the structure's symmetry forbids. Where it makes a site's atoms differ, the largest is given. An NQR line leaves out the hyperfine field of that order, which would split it.", "The remaining notes are on the crystal's structure and ground state.", "r²SCAN can give a metal moments that are too large, or that the real one lacks, and can choose the wrong order."], "caution": "Some of these results are doubtful; see the notes after them.", "structure": {"origin_choice": 2, "cell": {"a": 4.287, "b": 5.358, "c": 4.67}, "sites": [["Mn", "2a", 0.25, 0.25, 0.1654], ["Ru", "2b", 0.25, 0.75, 0.1627], ["Ru", "4e", 0.25, 0.5009, 0.663]], "relaxed_in": "r²SCAN", "starting_structure": "a calculated one from the Alexandria database"}, "values": {"sites": {"Mn": {"Vzz_1e21_V_per_m2": -0.54, "asymmetry": 0.68, "Vzz_axis": "along a", "isotope": "55Mn", "quadrupole_coupling_size_MHz": 4.31, "highest_NQR_line_MHz": 1.2}, "Ru1": {"Vzz_1e21_V_per_m2": -0.73, "asymmetry": 0.46, "isotope": "101Ru", "quadrupole_coupling_size_MHz": 8.15, "highest_NQR_line_MHz": 2.35}, "Ru2": {"Vzz_1e21_V_per_m2": 0.6, "asymmetry": 0.35, "isotope": "101Ru", "quadrupole_coupling_size_MHz": 6.7, "highest_NQR_line_MHz": 1.96}}}, "ground_state": {"method": "r²SCAN", "program": "dft", "energy_above_hull_meV_per_atom": 49, "magnetic_order": "antiferromagnetic"}, "notes_on_the_results": {"notes": ["By Löwdin's projections, Mn's d orbitals hold 5.60 electrons, and dxy + dx²−y² − (dxz + dyz)/2 − dz² is 0.00, with z along the axis of Vzz. These counts move charge from anions to cations, so they compare only between sites with like neighbours, and to about 0.03 electron. A positive imbalance makes Vzz more positive, but uneven p orbitals, which aren't counted, often outweigh it.", "At Ru1 and Ru2, a coarser mesh of k-points may change the gradient by up to a quarter, or by 0.04 × 10²¹ V/m² where it is small.", "The remaining notes are on the crystal's structure and ground state.", "Another structure of this formula, one from the Materials Project in space group P6_3/mmc, lies 14 meV per atom below the crystal.", "The ground state leaves out spin–orbit coupling, which is strong on Ru, and can change or remove the moments, and with them the order and any gap."]}, "run_times": {"this_property": ["r²SCAN single point with electric field gradients, 2 runs (16 atoms, spin-polarised): 49 s (432 k-points) and 78 s (880 k-points) on 16 vCPUs (AMD EPYC).", "r²SCAN single point (16 atoms, 432 k-points, spin-polarised): 42 s on 16 vCPUs (AMD EPYC).", "Together these used 45 vCPU-minutes."]}}